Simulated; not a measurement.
{"formula": "Y3Os", "space_group": "Pnma", "property": "electric field gradients and quadrupole couplings", "method": {"name": "r²SCAN", "program": "dft", "known_error": "These runs use's own PAW data, which differ from the ground state's."}, "notes": ["The gradients are for atoms at rest. Vzz is the tensor's principal value of largest size. A coupling is the size of eQVzz/h, for the isotope's tabulated quadrupole moment Q (Stone, IAEA, INDC(NDS)-0833, 2021). A site's number counts its element's sites in the structure's order.", "Spin–orbit coupling is left out, which can move the gradients at and beside Os. In our tests it moved some heavy elements' by next to nothing, and Bi's in Bi₂Se₃ by over half.", "We haven't compared a gradient at Os with measurement, so the known error doesn't cover it."], "caution": "Some of these results are doubtful; see the notes after them.", "values": {"sites": {"Y1": {"Vzz_1e21_V_per_m2": -5.2, "asymmetry": 0.76}, "Y2": {"Vzz_1e21_V_per_m2": -5.69, "asymmetry": 0.86}, "Os": {"Vzz_1e21_V_per_m2": 15.7, "asymmetry": 0.15, "Vzz_axis": "at 14° to its shortest bond (to Y)", "isotope": "189Os", "quadrupole_coupling_size_MHz": 327, "highest_NQR_line_MHz": 164}}}, "structure": {"cell": {"a": 7.397, "b": 9.098, "c": 6.388}, "sites": [["Y", "4c", 0.044, 0.25, 0.13], ["Y", "8d", 0.1727, 0.0642, 0.6696], ["Os", "4c", 0.3838, 0.25, 0.9651]], "relaxed_in": "r²SCAN", "starting_structure": "a calculated one from the Materials Project"}, "ground_state": {"method": "r²SCAN", "program": "dft", "energy_above_hull_meV_per_atom": 0, "magnetic_order": null}, "notes_on_the_results": {"notes": ["By Löwdin's projections in the DFT code, Os's d orbitals hold 7.34 electrons, and dxy + dx²−y² − (dxz + dyz)/2 − dz² is −0.03, with z along the axis of Vzz. These counts move charge from anions to cations, so they compare only between sites with like neighbours, and to about 0.03 electron. A positive imbalance makes Vzz more positive, but uneven p orbitals, which aren't counted, often outweigh it.", "At Y1 and Y2, a coarser mesh of k-points may change the gradient by up to a quarter, or by 0.04 × 10²¹ V/m² where it is small.", "Where the asymmetry is near 1, Vzz's sign and axis say little."]}, "run_times": {"this_property": ["r²SCAN single point with electric field gradients (16 atoms, 420 k-points): 3.7 min on 4 vCPUs (Intel Xeon).", "r²SCAN single point with electric field gradients on a coarser k-mesh as a check (16 atoms, 200 k-points): 67 s on 4 vCPUs (Intel Xeon).", "r²SCAN single point (16 atoms, 200 k-points): 15 s on 16 vCPUs (AMD EPYC).", "Together these used 23 vCPU-minutes."]}}